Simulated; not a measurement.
{"subject": "Segregation of Cl in place of Al to the Σ3 (111)[1-10] symmetric tilt boundary of RuAl (CsCl type)", "series": ["Guests in place of Al at the Σ3 (111)[1-10] symmetric tilt boundary of RuAl (CsCl type), in which the guest changes", "Cl in place of Al at the grain boundaries of RuAl (CsCl type), in which the boundary changes"], "method": "Plane-wave PAW r²SCAN, at a cutoff of 450 eV, with no spin–orbit coupling, zero-point energy or entropy. The periodic cell has 112 sites and one guest for every 0.62 nm² of the boundary, 8.4 Å from its images. Its size is fixed, and its second boundary, whose atoms are held, is 12.5 Å away. The learned potential PET-MAD proposed forms at the boundary from 24 starts. r²SCAN relaxed 2 of those forms, mostly the likeliest to be lowest. The perfect crystal, in a cell of 128 sites, was searched likewise. Throughout, the perfect crystal included, the guest replaces one Al atom. It may prefer another sort of site, which isn't compared here. A guest beside a vacancy wasn't tried, and a large one may lie lower there. Relaxations ran to 0.015 eV/Å, looser than the program's default, on 6 k-points with a Gaussian smearing of 0.25 eV. Each energy is a single point on 39 k-points, at a smearing of 0.15 eV, with a search for lower electronic states, extrapolated to no smearing. In those the program solves a few k-points and interpolates to the rest, which isn't its default, and the search's trials take a coarser mesh. The other cells' meshes are about as dense. The other methods are such single points on r²SCAN's lowest structures, scaled to their own volume of RuAl: PBEsol (390 eV, lengths × 0.9975) and RPBE (390 eV, lengths × 1.0131). Neighbours are an element's atoms up to 1.25 times as far as its nearest. A segregation energy is a form's energy less that of the guest's lowest form in the perfect crystal, so a negative one means that the boundary binds it. Whether the guest would dissolve or precipitate isn't tested.", "known_errors": "In our tests on 6 cases in conducting compounds, twice the area moved the lowest segregation energy by 0.03 eV on average (3% of the mean size, and at most 0.05 eV), and the change in the work of separation by 0.02 eV on average (2% of the mean size, and at most 0.03 eV). Harder searches on other potentials found a form over 0.05 eV lower, in the bulk or at the boundary, in 1 of 20 random cases, and on the faces in 1 of 20. The wider cells were of NiAl, RuAl and TiN, the searches were in those, ZrN and TaN, and neither had a silicide or an antisite.", "lab_check": "Too few measurements could be compared to pass or fail our segregation energies in conducting compounds. Against the only one, a loosely measured free energy in NiAl, r²SCAN bound the guest too strongly, by 438% of the measured size.", "clean_boundary": {"method": "r²SCAN", "crystal": "CsCl type", "sigma": 3, "disorientation_deg": 60.0, "energy_J_m2": 1.557, "excess_volume_A": 0.43, "work_of_separation_J_m2": 4.41, "roomiest_hole_radius_A": 2.08, "roomiest_hole_radius_in_the_bulk_A": 1.67, "repeat_in_coincidence_cells": 1, "found_by": "A search of 1,140 trials on interatomic potentials, ranked by the learned PET-MAD, varied the grains' slide, the boundary's number of atoms and its repeat, at the crystal's composition. r²SCAN relaxed the lowest candidates, and this is the lowest of those that ended soundly, or the simplest that ties with it."}, "in_the_perfect_crystal": [{"form": "in place of Al", "r²SCAN": {"site_without_the_guest": {"neighbours": "8 Ru at a mean 2.58 Å and 6 Al at a mean 2.98 Å", "Voronoi_volume_A3": 13.3}, "guest_to_neighbours_A": {"Ru": [2.41, 2.42, 2.42, 2.42, 2.57, 2.59, 2.59, 2.61], "Al": [3.09, 3.1, 3.1, 3.11, 3.11, 3.11]}, "guest_Voronoi_volume_A3": 12.6, "largest_move_of_the_host_A": 0.17, "guest_Bader_charge_e": -0.54, "guest_Hirshfeld_moment_muB": 0.0}, "PBEsol": {"guest_Hirshfeld_moment_muB": 0.0}, "RPBE": {"guest_Hirshfeld_moment_muB": 0.0}}], "at_the_boundary": [{"form": "in place of Al, 2.0 Å from the plane (the tightest site)", "such_places_per_nm2": 12.98, "r²SCAN": {"site_without_the_guest": {"neighbours": "7 Ru at a mean 2.54 Å and 6 Al at a mean 3.08 Å", "Voronoi_volume_A3": 14.4}, "guest_to_neighbours_A": {"Ru": [2.34, 2.42, 2.46, 2.48, 2.53, 2.55, 2.59], "Al": [3.06, 3.08, 3.11, 3.26, 3.29, 3.31]}, "guest_Voronoi_volume_A3": 14.1, "largest_move_of_the_host_A": 0.11, "guest_Bader_charge_e": -0.54, "guest_Hirshfeld_moment_muB": 0.0, "segregation_energy_eV": -1.01}, "PBEsol": {"guest_Hirshfeld_moment_muB": 0.0}, "RPBE": {"guest_Hirshfeld_moment_muB": 0.0}}, {"form": "in place of Al, on the plane (the roomiest site)", "such_places_per_nm2": 6.49, "r²SCAN": {"site_without_the_guest": {"neighbours": "8 Ru at a mean 2.68 Å and 6 Al at a mean 3.12 Å", "Voronoi_volume_A3": 15.8}, "guest_off_that_site_A": 0.47, "guest_to_neighbours_A": {"Ru": [2.3, 2.45, 2.46, 2.46], "Al": [2.96, 2.96, 2.97, 3.44, 3.44, 3.44]}, "guest_Voronoi_volume_A3": 16.2, "largest_move_of_the_host_A": 0.17, "guest_Bader_charge_e": -0.53, "guest_Hirshfeld_moment_muB": 0.0, "segregation_energy_eV": -0.58}}], "lowest_form": {"segregation_energy_eV": {"r²SCAN": -1.01, "PBEsol": -0.96, "RPBE": -1.0}, "agreement": "The methods agree on the sign. In r²SCAN, PBEsol and RPBE the boundary binds the guest. They span 0.05 eV, or 5% of the largest."}, "cohesion": {"method": "The cell is parted at a weak cut, though not the weakest, by 13 Å of vacuum, with a dipole correction, and relaxed. The change in the work of separation is the guest's energy on the faces less that in its lowest form at the boundary (Rice and Wang's measure), so a positive one strengthens it and a negative one embrittles it. This is ideal brittle parting, with no plasticity, and it matters only as far as the guest gathers there. r²SCAN relaxed 3 of the potential's forms on the faces.", "lab_check": "Too few measurements could be compared to pass or fail our changes to cohesion in conducting compounds. r²SCAN had the right sign for 0 of 2 guests that mechanical tests find to strengthen NiAl's boundaries, or for 2 of 2 with the guest left where the cut finds it. No other compound was checked.", "doubts": ["Some of these results are doubtful; see the notes after them."], "with_the_guest_in_its_lowest_form_on_or_just_under_either_face": {"form": "1.2 Å beyond the outermost plane of a face that ends in Ru, with one Al site left empty 2.0 Å away", "r²SCAN": {"site_without_the_guest": {"neighbours": "7 Ru at a mean 2.53 Å and 3 Al at a mean 3.00 Å"}, "guest_off_that_site_A": 1.99, "guest_to_neighbours_A": {"Ru": [2.48, 2.48, 2.48]}, "largest_move_of_the_host_A": 0.37, "guest_Bader_charge_e": -0.57, "guest_Hirshfeld_moment_muB": 0.11, "change_in_work_function_eV": 0.17, "segregation_energy_eV": -5.13}, "PBEsol": {"guest_Hirshfeld_moment_muB": 0.06}, "RPBE": {"guest_Hirshfeld_moment_muB": 0.08}, "change_in_work_of_separation_eV_per_guest": {"r²SCAN": -4.12, "PBEsol": -3.33, "RPBE": -3.67}, "at_this_coverage": {"r²SCAN": {"J_m2": -1.07, "percent_of_the_clean_work": -24.3}}, "agreement": "The methods agree on the sign. In r²SCAN, PBEsol and RPBE it lowers the work of this parting, which may not be the easiest. They span 0.79 eV, or 19% of the largest."}, "with_the_guest_left_where_that_cut_finds_it": "the same form", "notes_on_the_results": {"doubts": ["In r²SCAN, PBEsol and RPBE, on the faces, the cell without the guest is magnetic, and the guest can change its moments.", "So its faces are metastable, and the value of a guest that disturbs them is unsure by up to about 0.8 eV."]}}, "structure": {"about": "The lowest form at the boundary, relaxed in r²SCAN, in Å, from the guest outwards. The boundary is normal to z.", "cell": [[8.437, 0.0, 0.0], [4.219, 7.307, 0.0], [0.0, 0.0, 24.968]], "atoms": "Cl 0.00 0.00 0.00; Ru -0.01 0.03 -2.34; Ru -0.01 -2.36 -0.58; Ru 2.05 1.23 -0.57; Ru -2.08 1.23 -0.56; Ru 2.08 -1.17 0.84; Ru -2.10 -1.17 0.84; Ru -0.01 2.45 0.84; Al 2.18 -1.23 -1.76; Al -2.20 -1.23 -1.76; Al -0.01 2.56 -1.76; Al -0.01 -2.48 2.12; Al 2.16 1.29 2.12; Al -2.18 1.29 2.12; Ru 2.09 -1.19 3.18; Al -0.01 0.03 3.99; Ru -2.12 -1.19 3.18; Ru -0.01 2.46 3.17; Al -0.01 -2.40 -3.33; Al 2.09 1.25 -3.33; Al -2.12 1.25 -3.33; Al 2.08 -3.63 0.10; Al -2.10 -3.63 0.10; Al 4.20 0.05 0.10; Ru 2.08 -1.18 -4.21; Ru 2.08 -3.63 -2.44; Ru -2.11 -1.18 -4.21; Ru -2.11 -3.63 -2.44; Ru 4.21 0.05 -2.44; Ru -0.01 2.45 -4.21; Ru -4.23 -2.40 -0.55; Ru 4.21 2.47 0.89; Al -0.01 0.03 -5.09; Al 4.21 2.46 -1.67; Al -4.23 -2.40 2.02; Ru -0.01 -2.40 4.71; Ru 2.09 1.24 4.71; Ru -2.12 1.24 4.71; Al 2.10 -3.62 4.02; Al -2.13 -3.62 4.02; Al 4.21 0.03 4.02; Ru 4.21 2.46 3.25; Al -4.23 -2.41 -3.34; Al 2.09 -1.19 5.78; Al -2.12 -1.19 5.78; Al -0.01 2.46 5.78; Ru -0.01 -2.41 -5.96; Ru 4.21 2.47 -4.19; Ru 2.10 1.25 -5.96; Ru -2.12 1.24 -5.96; Ru -0.01 0.03 6.55; Al 2.09 -3.63 -5.08; Al -2.12 -3.63 -5.08; Al 4.21 0.03 -5.08; Ru -4.23 -2.41 4.66; Al 2.10 -1.19 -6.69; Al -2.12 -1.19 -6.69; Al -0.01 2.47 -6.69; Al 4.21 2.47 5.81; Ru -4.23 -2.41 -5.95; Ru 2.10 -3.62 6.55; Ru -2.13 -3.62 6.55; Ru 4.21 0.02 6.55; Al -0.01 -2.41 7.41; Al 2.10 1.25 7.41; Al -2.12 1.25 7.41; Ru -0.01 0.03 -7.83; Al 4.21 2.46 -6.69; Ru 2.10 -1.19 8.29; Ru -2.12 -1.19 8.29; Ru -0.01 2.47 8.28; Al -0.01 -2.41 -8.48; Al 2.10 1.25 -8.48; Al -2.12 1.25 -8.48; Al -4.23 -2.41 7.41; Ru 2.10 -3.63 -7.83; Ru -2.12 -3.63 -7.83; Ru 4.21 0.03 -7.83; Al -0.01 0.03 9.17; Ru 2.10 -1.19 -9.28; Ru -2.12 -1.19 -9.28; Ru -0.01 2.46 -9.28; Ru 4.21 2.46 8.29; Al -4.23 -2.41 -8.48; Al 2.10 -3.63 9.17; Al -2.12 -3.63 9.17; Al 4.21 0.03 9.17; Ru -0.01 -2.41 10.04; Ru 2.10 1.24 10.04; Ru -2.12 1.24 10.04; Al -0.01 0.03 -10.44; Ru 4.21 2.46 -9.28; Al 2.10 -1.19 10.78; Al -2.12 -1.19 10.78; Al -0.01 2.46 10.78; Ru -4.23 -2.41 10.04; Al 2.10 -3.63 -10.44; Al -2.12 -3.63 -10.44; Al 4.21 0.03 -10.44; Al 4.21 2.46 10.78; Ru 2.10 -1.19 -11.60; Ru -2.12 -1.19 -11.60; Ru -0.01 2.46 -11.60; Ru -0.01 0.03 11.91; Ru 4.21 2.46 -11.60; Ru 2.10 -3.63 11.91; Ru -2.12 -3.63 11.91; Al -0.01 -2.41 -12.40; Ru 4.21 0.03 11.91; Al 2.10 1.25 -12.40; Al -2.12 1.25 -12.40; Al -4.23 -2.41 -12.40"}, "run_times": ["relaxations with the learned potential PET-MAD, which propose the guest's sites, 3 runs (112 to 128 atoms): 73 to 171 s each on 16 vCPUs (AMD EPYC).", "r²SCAN relaxation, 11 runs (112 to 128 atoms): 88 to 3,129 s each on 8 vCPUs (AMD EPYC, Intel Xeon).", "r²SCAN single point, with a search for lower electronic states, in the DFT code (128 atoms): 162 s on 16 vCPUs (AMD EPYC).", "r²SCAN single point, with a search for lower electronic states, in the DFT code, 3 runs (112 to 128 atoms): 29 to 92 s each on one H200.", "PBEsol stresses of the perfect crystal, for its lattice, in the DFT code (2 atoms): 5 s on 16 vCPUs (AMD EPYC).", "PBEsol single point, with a search for lower electronic states, in the DFT code, 2 runs (128 atoms): 21 to 22 s each on one H100.", "RPBE stresses of the perfect crystal, for its lattice, in the DFT code (2 atoms): 5 s on 16 vCPUs (AMD EPYC).", "RPBE single point, with a search for lower electronic states, in the DFT code, 3 runs (112 to 128 atoms): 20 to 65 s each on one H200.", "RPBE single point, with a search for lower electronic states, in the DFT code (128 atoms): 21 s on one H100.", "r²SCAN single point, with a search for lower electronic states, in the DFT code, 3 runs (112 atoms): 728 to 798 s each on 8 vCPUs (AMD EPYC, Intel Xeon).", "PBEsol single point, with a search for lower electronic states, in the DFT code, 2 runs (112 atoms): 306 to 340 s each on 8 vCPUs (AMD EPYC, Intel Xeon).", "RPBE single point, with a search for lower electronic states, in the DFT code, 2 runs (112 atoms): 309 to 330 s each on 8 vCPUs (AMD EPYC).", "PBEsol single point, with a search for lower electronic states, in the DFT code, 2 runs (112 atoms): 40 to 49 s each on one H200."]}